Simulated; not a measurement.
{"formula": "AgAu2In2", "space_group": "P4/mbm", "property": "Bader charges", "method": {"name": "r²SCAN, with Bader's analysis of the density", "program": "our DFT code", "known_error": "In our tests on over 100 crystals, our DFT code's and VASP's mean charges of an element differed by 0.01 e in the median, and by about 0.3 e at most, in perchlorates, where our DFT code's match a calculation with all the electrons."}, "notes": ["A Bader charge is not an oxidation state: in a salt it's usually smaller, and in an alloy it also counts how the atoms share the space.", "Our own script averages the atoms' charges, and gives any maximum of the density on a bond between two like atoms of a non-metal or metalloid to those atoms.", "Electrons between the atoms, as in an electride, count as an atom's unless the density has a maximum there.", "The values leave out spin–orbit coupling."], "structure": {"cell": {"a": 7.449, "c": 3.724}, "sites": [["Ag", "2a", 0, 0, 0], ["Au", "4g", 0.1393, 0.6393, 0], ["In", "4h", 0.3358, 0.8358, 0.5]], "relaxed_in": "r²SCAN", "starting_structure": "a calculated one from the Alexandria database"}, "values": {"mean_charges_e": {"Ag": 0.05, "Au": -0.77, "In": 0.75}, "mean_basin_volumes_Å3": {"Ag": 20.7, "Au": 22.8, "In": 18.5}}, "ground_state": {"method": "r²SCAN", "program": "our DFT code", "energy_above_hull_meV_per_atom": 102, "magnetic_order": "none"}, "notes_on_the_results": {"notes": ["The remaining notes are on the crystal's structure and ground state.", "Another structure of this formula, one from Alexandria in space group Pmmn, lies 71 meV per atom below the crystal."]}, "run_times": {"this_property": ["Our DFT code, r²SCAN single point with Bader charges (10 atoms, 448 k-points): 67 s on 4 vCPUs (Intel Xeon)."]}}